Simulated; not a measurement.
{"formula": "KTl2MnCl6", "space_group": "P-1", "property": "relaxed structure and formation energy", "method": {"name": "r²SCAN+U+rVV10 (U = 1.7 eV on Mn)", "program": "our DFT code", "known_error": "On oxides and halides with a U in our tests, it missed measured formation enthalpies by 0.03 eV per atom and volumes by 2% on average. Its competing phases and elements may have used any of our builds. Put on one zero, their energies agreed within 0.13 meV per atom in nine of ten, but about one magnetic run in fifty ended in another state."}, "notes": ["A learned potential took the relaxation's first steps, and DFT finished it. No distortion of lower symmetry was looked for, except any that an order of spins or orbitals brings, so the crystal may be unstable against one.", "The values with spin–orbit coupling rest on a further run, with no atom moved and the spins started along c. All the others leave it out. In our tests on six compounds, our DFT code and VASP differed by 0.01 eV per atom on average in the coupling's effect on the formation energy.", "The hull is built from a list of measured and predicted phases of these elements, in the same method. Most of those were relaxed by a learned potential and then loosely by DFT, which in a few left the potential's cell as it was.", "The energies of the metals with a U, and of O₂, F₂ and Cl₂, each have a shift that is fitted to measured formation enthalpies.", "A label such as Cl1 counts that element's sites, in the structure's order.", "The formation energy is relative to bcc K, hcp Tl, Mn's fitted energy and Cl₂'s fitted energy.", "Our list of phases has no other structure of this formula, so none was compared.", "In our tests on five chlorides and bromides, the gap in r²SCAN with a U was up to 1.5 eV too narrow.", "r²SCAN+U+rVV10 can choose the wrong magnetic order, or give one to a crystal that really has none."], "caution": "Some of these results are doubtful; see the notes after them.", "structure": {"cell": {"a": 7.667, "b": 7.302, "c": 6.728, "alpha": 118.85, "beta": 87.92, "gamma": 118.16}, "sites": [["K", "1a", 0, 0, 0], ["Tl", "2i", 0.284, 0.501, 0.7595], ["Mn", "1f", 0.5, 0, 0.5], ["Cl", "2i", 0.207, 0.9384, 0.3214], ["Cl", "2i", 0.3338, 0.5282, 0.2913], ["Cl", "2i", 0.3592, 0.0028, 0.8069]], "relaxed_in": "r²SCAN+U+rVV10 (U = 1.7 eV on Mn)", "before_relaxation": {"source": "a calculated one from the Alexandria database", "space_group": "P-1", "cell": {"a": 7.351, "b": 7.376, "c": 7.401, "alpha": 117.94, "beta": 90.2, "gamma": 116.08}, "sites": [["K", "1a", 0, 0, 0], ["Tl", "2i", 0.2849, 0.4946, 0.7201], ["Mn", "1f", 0.5, 0, 0.5], ["Cl", "2i", 0.2, 0.9621, 0.3527], ["Cl", "2i", 0.3079, 0.5281, 0.3206], ["Cl", "2i", 0.3821, 0.0324, 0.7956]]}}, "values": {"formation_energy_eV_per_atom": -1.419, "energy_above_hull_meV_per_atom": 80, "band_gap_eV": 0.86, "gap_is_direct": false, "least_direct_gap_eV": 0.92, "density_g_per_cm3": 4.22, "volume_Å3_per_atom": 28.18, "magnetic_order": "ferromagnetic", "kind_of_order_is_decided_in_this_method": false, "net_moment_μB_per_formula_unit": 4.0, "formation_energy_with_spin_orbit_eV_per_atom": -1.382, "band_gap_with_spin_orbit_eV": 0.86, "dimensions_of_bonding": 3, "is_polar": false, "nearest_neighbours_Å": {"Mn–Cl": 2.29, "K–Cl": 3.0, "Tl–Cl": 3.03}, "neighbours": {"K": "6 Cl (4 at 3.00 and 2 at 3.04 Å) [KCl₆ octahedron, angles 77 to 103°]", "Tl": "7 Cl at 3.03 to 3.51 Å [1 more Cl at 3.85 Å]", "Mn": "6 Cl (2 at 2.29, 2 at 2.33 and 2 at 2.60 Å) [MnCl₆ octahedron, uneven bonds]", "Cl1": "1 Mn at 2.33 Å, 1 K at 3.04 Å and 2 Tl at 3.44 and 3.47 Å", "Cl2": "1 Mn at 2.60 Å, 1 K at 3.00 Å and 3 Tl (1 at 3.03, 1 at 3.25 and 1 at 3.51 Å)", "Cl3": "1 Mn at 2.29 Å, 1 K at 3.00 Å and 2 Tl at 3.18 and 3.28 Å"}, "lowest_mixture_of_other_formulas": [{"formula": "Tl2Cl3", "space_group": "Pnma", "share_of_atoms": 0.5, "formation_energy_eV_per_atom": -1.08, "structure_is_from": "the Materials Project"}, {"formula": "KMnCl3", "space_group": "Pnma", "share_of_atoms": 0.5, "formation_energy_eV_per_atom": -1.919, "structure_is_from": "the Materials Project"}], "energy_above_that_mixture_meV_per_atom": 80}, "notes_on_the_results": {"notes": ["Through its 7 Cl, Tl shares edges with 4 Tl and 3 Mn, and corners with 2 Tl and 1 Mn. Through its 6 Cl, Mn shares edges with 6 Tl, and corners with 2 Tl. That count leaves out K.", "The magnetic order is undecided, since the lowest states are too close to rank with confidence.", "The gap depends on the order: in r²SCAN+U+rVV10 and on the same k-points, another state, with opposed spins and no net moment, has a gap that is 0.08 eV wider.", "Occupations of the d shells' natural orbitals, out of 1 for each spin, with U = 1.7 eV on Mn: Mn, majority 1.00 × 3, 0.99, 0.60 and minority 0.25, 0.15, 0.07, 0.05 × 2.", "The electrons with a U may settle in several states, and this is the lowest that a search found in this cell.", "The band gap is indirect, from the zone-boundary point k = (0.5, 0, 0) to the zone-boundary point k = (0.5, 0, −0.5). Both edges of the gap belong to the majority spin. The least direct gap within one spin lies at a point near k = (0.53, −0.28, 0.49). Here k is in the reciprocal axes of the conventional cell."]}, "run_times": {"relaxation_and_ground_state": ["The learned potential PET-OMat, first guess at the structure, which DFT may not use (10 atoms): 15 s on 4 vCPUs (Intel Xeon).", "Our DFT code, r²SCAN+U+rVV10 single point, 18 runs (spin-polarised): from 5 s (10 atoms, 48 k-points, light settings) to 46 s (10 atoms, 192 k-points) on 16 vCPUs, summing to 3.8 min.", "Our DFT code, r²SCAN+U+rVV10 single point, 2 runs (10 atoms, 3×3×3 k-mesh, spin-polarised, light settings): 8 s each on 4 vCPUs (AMD EPYC).", "Our DFT code, r²SCAN+U+rVV10 search for the lowest filling of the orbitals, 2 runs (10 atoms, 12 k-points, spin-polarised, light settings): 18 to 19 s each on 4 vCPUs.", "Our DFT code, r²SCAN+U+rVV10 relaxation, 5 runs (spin-polarised): from 19 s (10 atoms, 144 k-points, 2 steps) to 32 s (20 atoms, 72 k-points, 2 steps) on 16 vCPUs (Intel Xeon), summing to 2.1 min.", "Our DFT code, r²SCAN+U+rVV10 single point with band energies, 4 runs (10 atoms, spin-polarised): from 14 s (48 k-points, bands at 19 k-points) to 28 s (144 k-points, bands at 59 k-points) on 16 vCPUs (Intel Xeon), summing to 86 s.", "Our DFT code, r²SCAN+U+rVV10+SOC single point with band energies (10 atoms, 48 k-points, bands at 19 k-points): 19 s on 16 vCPUs (Intel Xeon).", "Together these used 2.1 vCPU-hours."]}}